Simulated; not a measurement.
{"formula": "Ca5V3O12", "space_group": "Pnma", "property": "Bader charges", "method": {"name": "r²SCAN+U (U = 1 eV on V), with Bader's analysis of the density", "program": "our DFT code", "known_error": "In our tests on over 100 crystals, our DFT code's and VASP's mean charges of an element differed by 0.01 e in the median, and by about 0.3 e at most, in perchlorates, where our DFT code's match a calculation with all the electrons."}, "notes": ["Sites are numbered by element in the order of the structure's list, and are given only where an element's atoms differ by 0.05 e or more.", "A Bader charge is not an oxidation state: in a salt it's usually smaller, and in an alloy it also counts how the atoms share the space.", "Our own script averages the atoms' charges, and gives any maximum of the density on a bond between two like atoms of a non-metal or metalloid to those atoms.", "Electrons between the atoms, as in an electride, count as an atom's unless the density has a maximum there.", "The remaining notes are on the crystal's structure and ground state.", "r²SCAN+U can choose the wrong magnetic order, or give one to a crystal that really has none.", "A U can give moments to a compound with one d electron that really has none, as it does the metal SrVO₃, and VO₂, whose ions really pair."], "caution": "The crystal's structure or ground state is in some doubt; see the notes after the results.", "structure": {"cell": {"a": 6.771, "b": 15.989, "c": 10.398}, "sites": [["Ca", "4c", 0.0455, 0.25, 0.1859], ["Ca", "8d", 0.1267, 0.5918, 0.565], ["Ca", "8d", 0.1798, 0.6062, 0.1688], ["V", "4c", 0.027, 0.25, 0.5787], ["V", "8d", 0.1392, 0.5721, 0.8708], ["O", "4c", 0.2759, 0.25, 0.5959], ["O", "4c", 0.4506, 0.25, 0.0779], ["O", "8d", 0.042, 0.1205, 0.0367], ["O", "8d", 0.0541, 0.6578, 0.3562], ["O", "8d", 0.0763, 0.0099, 0.7684], ["O", "8d", 0.1874, 0.0415, 0.4866], ["O", "8d", 0.2206, 0.652, 0.769]], "relaxed_in": "r²SCAN+U (U = 1 eV on V)", "starting_structure": "a calculated one from the Materials Project"}, "values": {"mean_charges_e": {"Ca": 1.63, "V": 2.18, "O": -1.22}, "charges_of_unlike_sites_e": {"V1": 2.23, "V2": 2.16, "O1": -1.14, "O2": -1.18, "O3": -1.23, "O4": -1.2, "O5": -1.24, "O6": -1.26, "O7": -1.25}, "mean_basin_volumes_Å3": {"Ca": 12.2, "V": 7.7, "O": 16.3}}, "ground_state": {"method": "r²SCAN+U", "program": "our DFT code", "energy_above_hull_meV_per_atom": 0, "magnetic_order": "ferromagnetic", "kind_of_order_is_decided_in_this_method": false}, "notes_on_the_results": {"notes": ["The remaining notes are on the crystal's structure and ground state.", "The magnetic order is undecided, since the lowest states are too close to rank with confidence.", "The ground state's Fermi level lies less than 0.1 eV above a gap of about 3.5 eV, with 4 electrons between them for every 80 atoms, and about 0.1 eV below a gap of about 0.6 eV, with 4 holes between them for every 80 atoms. A functional without exact exchange, or a high symmetry, can spread out a carrier that the real crystal traps.", "The crystal comes out as a metal with its U, which suits insulators: a U favours moments, and an order of charges or orbitals that would open a gap can be missed."]}, "run_times": {"this_property": ["Our DFT code, r²SCAN+U single point with Bader charges (80 atoms, 96 k-points, spin-polarised): 4.0 min on 32 vCPUs (AMD EPYC)."]}}